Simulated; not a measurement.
{"formula": "Mg10Ag3Au3", "space_group": "P-62m", "property": "relaxed structure and formation energy", "method": {"name": "r²SCAN", "program": "dft", "known_error": "On alloys and other crystals with few anions or none in our tests, it missed measured formation enthalpies by 0.05 eV per atom and volumes by 1.5% on average. Its competing phases and elements may have used any of our builds. Put on one zero, their energies agreed within 0.13 meV per atom in nine of ten, but about one magnetic run in fifty ended in another state."}, "notes": ["A learned potential took the relaxation's first steps, and DFT finished it. No distortion of lower symmetry was looked for, except any that an order of spins or orbitals brings, so the crystal may be unstable against one.", "The values with spin–orbit coupling rest on a further run, with no atom moved. All the others leave it out.", "The hull is built from a list of measured and predicted phases of these elements, in the same method. Most of those were relaxed by a learned potential and then loosely by DFT, which in a few left the potential's cell as it was.", "In our tests the cohesive energies of 22 transition metals missed by 0.4 eV per atom on average, and a compound carries its elements' errors in proportion.", "The states at the Fermi level are averaged over about 0.1 eV.", "A label such as Mg1 counts that element's sites, in the structure's order.", "The formation energy is relative to hcp Mg, fcc Ag and fcc Au.", "Our list of phases has no other structure of this formula, so none was compared."], "values": {"formation_energy_eV_per_atom": -0.336, "energy_above_hull_meV_per_atom": 44, "cohesive_energy_eV_per_atom": 2.59, "band_gap_eV": 0.0, "states_at_fermi_level_per_eV_per_atom": 0.29, "unenhanced_sommerfeld_coefficient_mJ_per_K2_per_mol_of_atoms": 0.69, "density_g_per_cm3": 6.21, "volume_Å3_per_atom": 19.35, "magnetic_order": "none", "formation_energy_with_spin_orbit_eV_per_atom": -0.344, "band_gap_with_spin_orbit_eV": 0.0, "states_at_fermi_level_with_spin_orbit_per_eV_per_atom": 0.29, "dimensions_of_bonding": 3, "is_polar": false, "nearest_neighbours_Å": {"Mg–Au": 2.75, "Mg–Mg": 2.75, "Mg–Ag": 2.78}, "neighbours": {"Mg1": "3 Ag (2 at 2.78 and 1 at 2.85 Å), 2 Au at 3.01 Å and 10 Mg (4 at 3.38, 4 at 3.43 and 2 at 3.44 Å)", "Mg2": "3 Au (2 at 2.75 and 1 at 2.85 Å), 2 Ag at 3.02 Å and 10 Mg (4 at 3.34, 4 at 3.43 and 2 at 3.51 Å)", "Mg3": "8 Mg (2 at 2.75 to 2.83 and 6 at 3.34 to 3.38 Å), 3 Au at 2.83 Å and 3 Ag at 2.83 Å", "Ag": "9 Mg at 2.78 to 3.02 Å and 2 Au at 3.27 Å", "Au": "9 Mg at 2.75 to 3.01 Å and 2 Ag at 3.27 Å"}, "lowest_mixture_of_other_formulas": [{"formula": "MgAg", "space_group": "Pm-3m", "share_of_atoms": 0.375, "formation_energy_eV_per_atom": -0.211, "structure_is_from": "the Materials Project"}, {"formula": "Mg2Au", "space_group": "Pnma", "share_of_atoms": 0.375, "formation_energy_eV_per_atom": -0.512}, {"formula": "Mg3Au", "space_group": "P-3c1", "share_of_atoms": 0.25, "formation_energy_eV_per_atom": -0.434, "structure_is_from": "the Materials Project"}], "energy_above_that_mixture_meV_per_atom": 44}, "structure": {"cell": {"a": 8.008, "c": 5.576}, "sites": [["Mg", "3f", 0.2479, 0, 0], ["Mg", "3g", 0.7471, 0, 0.5], ["Mg", "4h", "1/3", "2/3", 0.2534], ["Ag", "3f", 0.6035, 0, 0], ["Au", "3g", 0.391, 0, 0.5]], "relaxed_in": "r²SCAN", "before_relaxation": {"source": "a calculated one from the Alexandria database", "space_group": "P-62m", "cell": {"a": 8.046, "c": 5.671}, "sites": [["Mg", "3f", 0.2442, 0, 0], ["Mg", "3g", 0.75, 0, 0.5], ["Mg", "4h", "1/3", "2/3", 0.2531], ["Ag", "3f", 0.6034, 0, 0], ["Au", "3g", 0.3911, 0, 0.5]]}}, "notes_on_the_results": {"notes": ["No lower state came from starting with parallel spins."]}, "run_times": {"relaxation_and_ground_state": ["The learned potential PET-MAD, first guess at the structure, which DFT may not use (16 atoms): 13 s on 4 vCPUs (AMD EPYC).", "r²SCAN single point, 5 runs (16 atoms): from 33 s (175 k-points, light settings) to 2.3 min (175 k-points, spin-polarised, light settings) on 4 vCPUs (Intel Xeon), summing to 6.1 min.", "r²SCAN relaxation, 2 runs (16 atoms): 15 s (324 k-points, 4 steps) and 17 s (175 k-points, 5 steps) on 16 vCPUs (AMD EPYC).", "r²SCAN single point with band energies (16 atoms, 175 k-points, bands at 78 k-points): 21 s on 16 vCPUs (AMD EPYC).", "r²SCAN single point with density of states (16 atoms, 96 k-points, 768-point k-mesh for the density of states): 9 s on 16 vCPUs (AMD EPYC).", "r²SCAN+SOC single point with density of states (16 atoms, 96 k-points, 768-point k-mesh for the density of states): 64 s on 16 vCPUs (Intel Xeon).", "Together these used 59 vCPU-minutes."]}}